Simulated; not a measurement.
{"formula": "C12H28N6NiO6", "space_group": "P-1", "property": "orbital make-up of the electronic states", "method": {"name": "r²SCAN+rVV10, with Löwdin's projections of the states", "program": "our DFT code", "known_error": "In our tests on 61 crystals, our DFT code and VASP agreed within 0.05 eV on a centre and 1 point on a share nine times in ten, but another choice of orbitals often changes a share by 10 to 60% of itself, and typically moves a centre by 0.1 eV, or by 0.3 for an early metal's d and 0.7 for a metal's p."}, "notes": ["Our DFT code projects the states on free atoms' orbitals, made orthogonal by Löwdin's method, and our own script averages over energy, so counts and shares are approximate.", "A shell's centre is the mean energy of the middle 80% of its filled states, over all its element's atoms, and its marks are the means around their 10% and 90% points. Its count includes its share of the bonds, so a formally empty shell has one too.", "Energies are from the valence-band top, and states are counted down to −12 eV. A shell may have gaps between its marks, so its centre is a mean and needn't be a level. Weight in a distant band can pull a mark far out, and the centre too.", "The shares of the highest filled and the lowest empty state are means over any states that are degenerate with them. Those within 0.3 eV can differ, since a flatter band nearby can outweigh that state.", "The rest of the states lies in shells that aren't named, such as most elements' outer s, or in no orbital, as between the atoms. Most metals' empty p shells aren't projected on, so their neighbours' counts and shares take in part of that weight.", "The remaining notes are on the crystal's structure and ground state.", "Without a U, the gap in r²SCAN+rVV10 of a compound with moments on an open d shell can be several times too narrow.", "r²SCAN+rVV10 can choose the wrong magnetic order, or give one to a crystal that really has none."], "caution": "Some of these results are doubtful; see the notes after them.", "values": {"filled_shells": {"N 2p": {"electrons_per_atom": 3.3, "centre_eV": -6.58, "lower_mark_eV": -9.8, "upper_mark_eV": -2.5}, "H 1s": {"electrons_per_atom": 0.6, "centre_eV": -6.63, "lower_mark_eV": -10.5, "upper_mark_eV": -3.5}, "Ni 3d": {"electrons_per_atom": 8.4, "centre_eV": -2.35, "lower_mark_eV": -4.7, "upper_mark_eV": -1.3}, "C 2p": {"electrons_per_atom": 2.8, "centre_eV": -6.69, "lower_mark_eV": -9.6, "upper_mark_eV": -4.0}, "O 2p": {"electrons_per_atom": 4.4, "centre_eV": -4.74, "lower_mark_eV": -9.0, "upper_mark_eV": -1.9}}, "shares_within_0.3_eV_of_the_valence_band_top_percent": {"Ni 3d": 29, "N 2p": 29, "O 2p": 24, "H 1s": 2, "C 2p": 2, "the rest": 14}, "shares_within_0.3_eV_of_the_conduction_band_bottom_percent": {"N 2p": 35, "O 2p": 35, "Ni 3d": 22, "H 1s": 2, "C 2p": 1, "the rest": 5}, "shares_of_the_highest_filled_state_percent": {"N 2p": 30, "Ni 3d": 28, "O 2p": 25, "H 1s": 2, "C 2p": 1, "the rest": 14}, "shares_of_the_lowest_empty_state_percent": {"Ni 3d": 74, "N 2p": 11, "H 1s": 4, "O 2p": 3, "C 2p": 1, "the rest": 7}, "other_spins_edge_below_the_valence_band_top_eV": 1.39, "other_spins_edge_above_the_conduction_band_bottom_eV": 0.03, "top_and_bottom_have_opposite_spins": true}, "structure": {"cell": {"a": 7.087, "b": 7.847, "c": 8.232, "alpha": 94.35, "beta": 113.47, "gamma": 99.64}, "sites": [["N", "2i", 0.1335, 0.2607, 0.2011], ["N", "2i", 0.1951, 0.1209, 0.8948], ["N", "2i", 0.2383, 0.8835, 0.1556], ["H", "2i", 0.0648, 0.4894, 0.2964], ["H", "2i", 0.0778, 0.3988, 0.9869], ["H", "2i", 0.1074, 0.1539, 0.774], ["H", "2i", 0.1538, 0.6575, 0.8765], ["H", "2i", 0.1742, 0.8577, 0.6659], ["H", "2i", 0.1641, 0.6424, 0.5763], ["H", "2i", 0.1417, 0.0343, 0.4406], ["H", "2i", 0.2874, 0.0418, 0.8775], ["H", "2i", 0.3106, 0.498, 0.1791], ["H", "2i", 0.3666, 0.1661, 0.6238], ["H", "2i", 0.3966, 0.3694, 0.9414], ["H", "2i", 0.4035, 0.3828, 0.4351], ["H", "2i", 0.4133, 0.1744, 0.3446], ["H", "2i", 0.4703, 0.2451, 0.117], ["Ni", "1a", 0, 0, 0], ["C", "2i", 0.0122, 0.6495, 0.7539], ["C", "2i", 0.0744, 0.7256, 0.6141], ["C", "2i", 0.2144, 0.3721, 0.0956], ["C", "2i", 0.2323, 0.1685, 0.4993], ["C", "2i", 0.31, 0.2499, 0.3711], ["C", "2i", 0.3355, 0.2815, 0.0146], ["O", "2i", 0.1049, 0.2699, 0.5441], ["O", "2i", 0.2284, 0.8027, 0.2773], ["O", "2i", 0.3937, 0.8847, 0.1191]], "relaxed_in": "r²SCAN+rVV10", "starting_structure": "a measured one from the Crystallography Open Database"}, "ground_state": {"method": "r²SCAN+rVV10", "program": "our DFT code", "energy_above_hull_meV_per_atom": 266, "magnetic_order": "ferromagnetic", "kind_of_order_is_decided_in_this_method": false}, "notes_on_the_results": {"notes": ["What a shell has below the lowest energy that is counted, as in the 2s bands of N, O and F, is left out, so its count can be short. That limit may run through a band here, so the marks and centres of H 1s may depend on it.", "The remaining notes are on the crystal's structure and ground state.", "The magnetic order is undecided, since the lowest states are too close to rank with confidence. The spins lie 7.1 Å or more apart and hardly couple, so they would be paramagnetic at all but the lowest temperatures.", "The gap depends on the order: in r²SCAN+rVV10 and on the same k-points, another state, with opposed spins and no net moment, has a gap that is 0.12 eV wider."]}, "run_times": {"this_property": ["Our DFT code, r²SCAN+rVV10 single point with density of states (53 atoms, 4×4×4 k-mesh, 576-point k-mesh for the density of states, spin-polarised): 9.6 min on 16 vCPUs (Intel Xeon)."]}}